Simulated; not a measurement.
{"material": "amorphous SiO₂/largely crystalline HfO₂ with an oxide layer of 75% P and 25% La", "family": "dipole layers between amorphous silica and largely crystalline hafnia", "design": {"dopant": "La", "codopant": "P", "share": 75}, "added_cations_1e14_per_cm2": {"La": 1.81, "P": 5.44}, "method": "Learned potentials made this structure. NEP89 quenched the two films, and PET-MAD relaxed them, and then, with every mass set to 25 u, melted the middle of the stack at 5000 K, held it at 3200 K for 4.5 ps, cooled it to 1400 K in 9 ps and then to 100 K, and relaxed it. r²SCAN at 500 eV (PAW, Γ point, dipole correction) then relaxed it for up to 12 steps, towards 0.12 eV/Å. Atoms tagged 0 stayed where the potentials put them, and those tagged 2 moved as one body. The undoped stacks' and crystalline oxides' values were calculated beforehand in the DFT code, with the same PAW files. A threshold shift is the vacuum step of a blank, which is the same stack with a layer of HfO₂, less this stack's. In trials with P alone, no chain of bonds joined the silica to the hafnia in 3 of 16 cells. The shift of such a cell is that of two separate faces with the oxide between them, and not of a bonded gate stack.", "check_against_measurements": "This method missed its check: for six elements, differences between mean shifts were 0.32 V off, where 0.25 was allowed and predicting no change gives 0.44. That supports a large change's direction, and not its size. The other quantities are unchecked. No measured shift was compared for P.", "limits": "There is no silicon channel, gate metal or fixed charge, and the layer was put at the interface by hand. The potentials have no explicit long-range electrostatics. PET-MAD's energies favour large dipoles more than r²SCAN's do, so it probably exaggerates differences between layers. The slab's free faces can set its gap. The melt's height is fixed by an assumed volume for each oxide, which the added thickness mostly repeats.", "note": "This is one small glass. Its step scatters from glass to glass by 0.6 to 1.2 V, depending on the layer, so only the mean of many is a prediction. A state's shares are as the DFT code divides it among the atoms, and another division would give other shares.", "zero_of_the_shifts": "The blank only adds HfO₂ to HfO₂, which should shift nothing, yet its vacuum step lies 0.26 ± 0.05 V from that of the stack with no layer, for an unknown cause. So the zero of these shifts is unsure by about that much, and those from the blank were mostly more negative than the measured ones.", "threshold_shift_of_all_cells_V": {"mean": -0.51, "standard_error": 0.103, "cells": 127, "mean_from_the_stack_with_no_layer": -0.246}, "r2SCAN": {"vacuum_step_hafnia_less_silica_eV": 0.067, "slab_gap_eV": 3.669, "highest_filled_state_shares": {"O": 0.95, "Si": 0.0, "Hf": 0.05, "La": 0.0, "P": 0.0}, "lowest_empty_state_shares": {"O": 0.04, "Si": 0.0, "Hf": 0.01, "La": 0.94, "P": 0.0}, "threshold_shift_V": -1.45, "largest_force_left_eV_per_angstrom": 0.094, "dopants": {"La": {"effective_coordination_number": 5.71, "oxygen_bond_angstrom": 2.467, "share_of_its_oxygens_on_Si": 0.17, "share_of_its_oxygens_on_Hf": 0.42}, "P": {"effective_coordination_number": 3.92, "oxygen_bond_angstrom": 1.538, "share_of_its_oxygens_on_Si": 0.17, "share_of_its_oxygens_on_Hf": 0.58}}, "Si_O_Si_bridges": 44, "oxygens_on_one_Si": 8, "O_O_bonds": 0}, "structure_from_the_learned_potentials": {"cell_angstrom": [10.5, 10.5, 30.0], "elements": "O O O O O O O O Si O Si O O O Si O Si O O Si O Si O O Si Si Si O O O Si O O O Si O Si O O O Si O O O O O O O O Si Si Si Si O Si O O O O Si O O Si O Si O Si O O O Si Si Hf O O Hf Hf O O O O Hf O O O O O Hf O Hf O O O O Hf O O Hf O Hf O Hf O O O O O O Hf O O O O Hf Hf Hf O Hf O O Hf O O O Hf O Hf O O O Hf Hf O O Hf O Hf O O O Hf O Hf O O O La O O O O O O O O O P P O O P P P P O O O La O O", "tags": "00101010110110110010100000011110010101010110100010100010111100111010101121212222121221211112112121121212221122221211212211212212212211211112121111111111111111111111111111", "positions_angstrom": [[5.346, 7.885, 5.46], [6.791, 5.822, 5.861], [5.77, 9.251, 14.864], [0.037, 2.566, 6.676], [4.477, 8.625, 12.738], [3.437, 4.273, 8.095], [8.644, 5.189, 12.176], [1.665, 0.792, 5.708], [3.717, 8.863, 11.347], [6.145, 0.69, 10.179], [1.586, 2.216, 6.47], [7.323, 4.598, 9.992], [9.458, 0.642, 12.469], [2.336, 8.826, 7.206], [7.215, 10.293, 9.332], [1.859, 3.442, 10.0], [7.77, 0.373, 6.309], [4.191, 5.452, 5.837], [7.713, 2.635, 11.862], [1.474, 7.513, 7.683], [4.783, 2.027, 12.141], [8.383, 5.905, 6.13], [7.542, 0.557, 7.904], [5.347, 9.317, 7.657], [9.937, 8.491, 5.92], [5.214, 8.133, 8.771], [2.143, 9.734, 5.845], [0.268, 3.808, 11.934], [3.234, 8.667, 15.241], [4.231, 8.044, 10.023], [9.926, 0.139, 10.996], [5.153, 6.782, 7.856], [8.458, 3.424, 7.996], [2.312, 2.271, 12.342], [2.932, 2.97, 8.91], [3.737, 10.43, 10.939], [5.375, 6.476, 6.259], [7.214, 7.971, 13.112], [8.534, 5.994, 7.755], [2.271, 8.27, 11.656], [9.028, 3.075, 6.498], [7.011, 0.278, 13.11], [9.843, 4.993, 9.779], [8.937, 9.77, 6.01], [0.334, 6.576, 11.57], [9.098, 7.178, 5.384], [3.725, 9.862, 5.404], [1.899, 6.135, 6.903], [8.625, 0.024, 10.078], [8.52, 4.809, 8.866], [4.57, 8.311, 14.329], [2.922, 4.879, 6.664], [5.168, 9.394, 6.028], [10.449, 7.977, 7.375], [7.146, 9.372, 13.957], [0.84, 8.941, 5.141], [6.693, 8.714, 9.434], [0.063, 9.16, 10.862], [0.491, 1.334, 10.631], [1.189, 2.67, 11.244], [6.382, 10.398, 5.595], [2.355, 1.893, 7.857], [0.992, 7.842, 10.791], [4.16, 2.246, 9.648], [8.124, 1.448, 12.923], [8.192, 1.866, 5.801], [4.732, 1.194, 10.715], [2.261, 3.598, 5.872], [1.481, 7.383, 9.304], [8.988, 4.465, 5.646], [10.087, 5.172, 11.375], [7.4, 4.217, 11.585], [4.022, 2.424, 24.434], [9.124, 5.436, 18.75], [2.733, 4.177, 24.804], [7.822, 4.652, 17.341], [1.357, 4.176, 23.334], [0.234, 9.426, 23.037], [8.014, 5.919, 22.843], [8.009, 9.421, 22.842], [3.656, 2.97, 19.398], [4.019, 9.424, 24.434], [1.858, 7.784, 17.221], [5.488, 5.925, 23.036], [5.173, 7.674, 24.855], [7.662, 3.163, 18.972], [2.761, 9.424, 22.851], [9.494, 9.438, 16.503], [4.464, 10.427, 20.425], [6.854, 6.17, 13.813], [5.655, 1.425, 18.843], [7.979, 7.673, 24.795], [9.602, 7.567, 17.076], [6.658, 4.16, 21.084], [1.356, 7.677, 23.336], [6.993, 7.646, 21.283], [2.728, 0.674, 24.805], [2.747, 9.44, 20.76], [9.403, 7.448, 20.435], [4.024, 5.924, 24.432], [2.083, 6.447, 15.107], [6.608, 4.176, 23.329], [1.508, 0.45, 21.114], [10.419, 7.677, 24.859], [5.175, 4.175, 24.856], [2.731, 7.677, 24.807], [10.191, 2.405, 19.514], [1.572, 4.356, 21.153], [9.267, 9.424, 24.426], [2.764, 5.928, 22.85], [0.237, 2.427, 23.038], [5.483, 9.427, 23.039], [1.608, 3.733, 18.162], [9.269, 2.426, 24.427], [8.269, 9.171, 20.628], [0.304, 0.434, 19.355], [5.17, 0.676, 24.858], [0.239, 4.342, 19.609], [7.977, 0.677, 24.791], [10.418, 0.675, 24.855], [2.72, 5.953, 20.755], [6.664, 9.674, 19.433], [7.98, 4.178, 24.804], [0.43, 0.042, 17.276], [6.6, 0.676, 23.326], [8.011, 2.433, 22.843], [0.162, 7.643, 18.713], [0.24, 5.927, 23.042], [10.422, 4.174, 24.857], [9.204, 0.507, 20.805], [1.354, 0.676, 23.334], [9.269, 5.923, 24.429], [0.193, 1.849, 15.285], [8.452, 9.365, 14.848], [6.603, 7.676, 23.325], [1.874, 7.667, 21.313], [5.652, 3.458, 19.339], [4.571, 6.662, 17.557], [1.417, 9.157, 19.31], [2.762, 2.422, 22.852], [7.97, 5.931, 20.684], [5.485, 2.427, 23.038], [8.464, 2.463, 20.727], [9.036, 3.4, 16.403], [7.412, 5.563, 15.57], [4.999, 6.726, 14.47], [2.145, 0.62, 15.971], [3.362, 2.688, 16.844], [8.408, 2.238, 14.322], [4.433, 5.271, 19.701], [4.225, 7.601, 19.912], [9.351, 9.442, 18.825], [6.646, 1.007, 21.084], [6.224, 4.8, 12.503], [8.599, 0.942, 16.479], [0.789, 8.809, 15.222], [9.238, 2.051, 15.672], [1.881, 7.823, 15.712], [1.339, 6.086, 19.283], [3.83, 3.539, 13.958], [3.634, 2.246, 13.208], [4.991, 6.598, 19.003], [5.823, 0.358, 19.902], [2.71, 2.672, 18.254], [3.525, 1.024, 14.076], [5.838, 4.184, 17.492], [6.539, 6.376, 19.087], [3.896, 4.978, 15.945], [9.298, 4.302, 21.082], [2.157, 1.258, 18.447]]}, "structure_after_r2SCAN": {"cell_angstrom": [10.5, 10.5, 30.0], "elements": "O O O O O O O O Si O Si O O O Si O Si O O Si O Si O O Si Si Si O O O Si O O O Si O Si O O O Si O O O O O O O O Si Si Si Si O Si O O O O Si O O Si O Si O Si O O O Si Si Hf O O Hf Hf O O O O Hf O O O O O Hf O Hf O O O O Hf O O Hf O Hf O Hf O O O O O O Hf O O O O Hf Hf Hf O Hf O O Hf O O O Hf O Hf O O O Hf Hf O O Hf O Hf O O O Hf O Hf O O O La O O O O O O O O O P P O O P P P P O O O La O O", "tags": "00101010110110110010100000011110010101010110100010100010111100111010101121212222121221211112112121121212221122221211212211212212212211211112121111111111111111111111111111", "positions_angstrom": [[5.346, 7.885, 5.46], [6.791, 5.822, 5.861], [5.838, 9.204, 14.784], [0.037, 2.566, 6.676], [4.588, 8.529, 12.645], [3.437, 4.273, 8.095], [8.662, 5.193, 12.143], [1.665, 0.792, 5.708], [3.749, 8.85, 11.331], [6.176, 0.684, 10.143], [1.586, 2.216, 6.47], [7.334, 4.583, 9.985], [9.522, 0.581, 12.444], [2.336, 8.826, 7.206], [7.236, 10.272, 9.324], [1.866, 3.454, 9.989], [7.77, 0.373, 6.309], [4.191, 5.452, 5.837], [7.82, 2.609, 11.841], [1.474, 7.513, 7.683], [4.837, 2.099, 12.021], [8.383, 5.905, 6.13], [7.542, 0.557, 7.904], [5.347, 9.317, 7.657], [9.937, 8.491, 5.92], [5.214, 8.133, 8.771], [2.143, 9.734, 5.845], [0.283, 3.801, 11.921], [3.332, 8.538, 15.081], [4.211, 8.035, 9.989], [9.96, 0.119, 10.958], [5.153, 6.782, 7.856], [8.458, 3.424, 7.996], [2.347, 2.233, 12.268], [2.932, 2.97, 8.91], [3.78, 10.419, 10.928], [5.375, 6.476, 6.259], [7.333, 7.986, 13.031], [8.534, 5.994, 7.755], [2.294, 8.287, 11.657], [9.028, 3.075, 6.498], [7.054, 0.282, 13.054], [9.853, 4.988, 9.764], [8.937, 9.77, 6.01], [0.363, 6.569, 11.552], [9.098, 7.178, 5.384], [3.725, 9.862, 5.404], [1.899, 6.135, 6.903], [8.65, -0.011, 10.054], [8.52, 4.809, 8.866], [4.702, 8.198, 14.233], [2.922, 4.879, 6.664], [5.168, 9.394, 6.028], [10.449, 7.977, 7.375], [7.214, 9.371, 13.894], [0.84, 8.941, 5.141], [6.7, 8.695, 9.42], [0.108, 9.154, 10.793], [0.488, 1.343, 10.578], [1.194, 2.661, 11.223], [6.382, 10.398, 5.595], [2.355, 1.893, 7.857], [1.03, 7.835, 10.785], [4.172, 2.208, 9.575], [8.208, 1.417, 12.913], [8.192, 1.866, 5.801], [4.759, 1.185, 10.657], [2.261, 3.598, 5.872], [1.506, 7.367, 9.295], [8.988, 4.465, 5.646], [10.114, 5.168, 11.36], [7.431, 4.168, 11.57], [4.411, 2.262, 24.176], [9.564, 5.384, 18.558], [3.122, 4.015, 24.546], [8.137, 4.69, 17.15], [1.745, 4.014, 23.076], [0.623, 9.264, 22.779], [8.403, 5.757, 22.585], [8.397, 9.259, 22.584], [4.069, 2.718, 19.181], [4.408, 9.262, 24.176], [1.971, 7.436, 16.921], [5.876, 5.763, 22.778], [5.562, 7.512, 24.597], [8.059, 3.158, 18.739], [3.149, 9.262, 22.593], [9.671, 9.341, 16.376], [4.807, 10.286, 20.054], [7.032, 6.153, 13.695], [6.135, 1.284, 18.548], [8.367, 7.511, 24.537], [9.728, 7.448, 16.892], [7.034, 4.005, 20.845], [1.744, 7.515, 23.077], [7.341, 7.473, 21.017], [3.116, 0.512, 24.547], [3.106, 9.277, 20.482], [9.762, 7.333, 20.267], [4.413, 5.762, 24.174], [2.214, 6.328, 14.72], [6.996, 4.014, 23.071], [1.873, 0.278, 20.859], [10.808, 7.515, 24.601], [5.564, 4.013, 24.598], [3.119, 7.515, 24.549], [10.557, 2.258, 19.241], [1.973, 4.189, 20.895], [9.656, 9.262, 24.168], [3.153, 5.766, 22.592], [0.626, 2.265, 22.78], [5.872, 9.264, 22.781], [2.096, 3.636, 17.935], [9.658, 2.263, 24.169], [8.602, 9.027, 20.414], [0.646, 0.271, 19.15], [5.559, 0.514, 24.6], [0.635, 4.184, 19.375], [8.366, 0.515, 24.533], [10.806, 0.513, 24.597], [3.097, 5.803, 20.505], [7.024, 9.495, 19.159], [8.369, 4.016, 24.546], [0.708, -0.138, 17.062], [6.989, 0.514, 23.068], [8.4, 2.271, 22.585], [0.419, 7.438, 18.475], [0.628, 5.765, 22.784], [10.81, 4.012, 24.599], [9.558, 0.376, 20.574], [1.743, 0.514, 23.075], [9.658, 5.761, 24.171], [0.416, 1.766, 15.112], [8.502, 9.429, 14.804], [6.992, 7.514, 23.067], [2.265, 7.51, 21.06], [6.04, 3.313, 19.062], [4.917, 6.58, 17.322], [1.763, 8.973, 19.046], [3.151, 2.26, 22.594], [8.362, 5.773, 20.455], [5.873, 2.264, 22.78], [8.839, 2.338, 20.475], [9.373, 3.412, 16.242], [7.721, 5.574, 15.38], [5.168, 6.64, 14.39], [2.369, 0.475, 15.778], [3.762, 2.475, 16.629], [8.549, 2.167, 14.308], [4.782, 5.099, 19.39], [4.641, 7.429, 19.698], [9.682, 9.285, 18.625], [6.994, 0.824, 20.817], [6.263, 4.734, 12.49], [8.916, 0.945, 16.487], [0.886, 8.647, 15.003], [9.496, 2.015, 15.594], [1.974, 7.642, 15.424], [1.699, 5.945, 19.071], [3.84, 3.504, 13.874], [3.695, 2.231, 13.099], [5.365, 6.442, 18.753], [6.197, 0.201, 19.603], [3.116, 2.483, 18.034], [3.67, 0.955, 13.882], [6.182, 4.077, 17.234], [6.919, 6.181, 18.803], [3.967, 4.884, 15.877], [9.702, 4.147, 20.848], [2.456, 1.118, 18.212]]}, "run_times": ["melt and quench of 2 cells with the learned potential PET-MAD, 64 runs (170 atoms): 2,454 to 5,757 s each on 4 vCPUs (AMD EPYC, Intel Xeon).", "r²SCAN relaxation, 128 runs (170 atoms): 108 to 1,222 s each on 16 vCPUs (AMD EPYC, Intel Xeon).", "HSE06 single point, 4 runs (170 atoms): 408 to 921 s each on 16 vCPUs (AMD EPYC, Intel Xeon)."]}